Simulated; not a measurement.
{"fragment": "Si(CH3)3(OC(CH3)(CHC(CH3)(O)))", "formula": "SiC8H16O2", "face": "Pt(111)", "about": "Part of a network of reactions for the thermal atomic layer deposition of Pt on itself. The slab was cut from the crystal at rev-vdW-DF2's lattice (a = 3.954 Å), and is 6.8 Å thick, with its lowest 50% of atoms held. In rev-vdW-DF2's tests of this slab with Cl, CO and an adatom, a finer k-mesh than the energies' moved an energy of adsorption by up to 0.02 eV (1.5%), a wider cell (where the site was the same) by 0.03 eV (1.7%), and more held layers by 0.04 eV (2.7%), where the percentages are of those energies' mean size.", "method": "Plane-wave PAW DFT. rev-vdW-DF2 made the structures and vibrations, from starts that learned potentials proposed, and r²SCAN+rVV10, optB88-vdW and RPBE are single points on those structures. optB88-vdW is close kin to rev-vdW-DF2, so their agreement shows little, and RPBE has no dispersion, so it binds large fragments too weakly. A star marks what is adsorbed. Each fragment is alone in its cell on a clean face, where a film that grows is crowded and rough. Energies are electronic, with no zero-point energy unless they say so. The slab is Pt100, with its lowest 50 atoms held, in a cell of 1.69 nm² by 27.5 Å, with a dipole correction. Its k-mesh is 2×2 shifted for structures and 2×2 shifted for energies, which are extrapolated from a Gaussian smearing of 0.2 eV. Each energy had a search for lower electronic states. rev-vdW-DF2's also tested for a magnet, and the other methods have spin only where it found one. Free molecules and solids were relaxed in rev-vdW-DF2 too, in cells and meshes of their own, and each method has one cutoff for them and the slab. Atoms count as bonded within 1.22 times the sum of their covalent radii plus 0.1 Å, and hollows of different stacking aren't told apart. Wavenumbers are with the slab held still, so by the reduced mass the stretch of a bond to one of its atoms is too low, by up to about half where that atom is much the lighter.", "search": "The learned potential PET-MAD relaxed 112 starts, which were made by bringing the free molecule down onto the face, so a form that lies behind a barrier isn't among them. It then tried 96 changes to the lowest. Another learned potential relaxed 144 more starts. DFT relaxed 4 of the proposed structures.", "known_errors": ["Against 9 binding energies of H, O and small molecules on Ru, Rh and Ir, derived from measurements, the mean absolute error was 0.33 eV (29% of the mean size) in rev-vdW-DF2, 0.49 (43%) in r²SCAN+rVV10, 0.33 (29%) in optB88-vdW and 0.29 (25%) in RPBE. In rev-vdW-DF2, all of them were too strong. RPBE's error is mostly that of NH₃ and two alkanes, which it binds too weakly or not at all. In rev-vdW-DF2, 7 differences between them of over 0.2 eV (0.61 on average) were 25% off, and 100% had the right sign. So rev-vdW-DF2 missed our pass mark (0.2 eV and 25%, with differences under 50% off and 85% right in sign). Trends between faces are barely tested. No measured case had a halogen, a precursor or a large ligand, or was on Mo or a compound.", "A random 75 early fragments were searched again, about three times as hard and from another seed. In rev-vdW-DF2 that found a state over 0.1 eV lower (3% of a mean formation energy) in 6 of them, by at most 0.8 eV. The larger ones among them had had about 50 to 65 starts on PET-MAD, where later ones have 112."], "adsorption_energy_eV": {"reaction": "Si(CH3)3(OC(CH3)(CHC(CH3)(O)))(g) → Si(CH3)3(OC(CH3)(CHC(CH3)(O)))*", "rev-vdW-DF2": -1.81, "r²SCAN+rVV10": -2.32, "optB88-vdW": -1.91, "RPBE": 0.43, "range": "2.75 eV, 170% of their mean size (0.51 eV without RPBE)", "signs": "differ, but only by RPBE's"}, "formation_energy_eV": {"reaction": "8 CH4(g) + 2 H2O(g) + SiH4(g) → Si(CH3)3(OC(CH3)(CHC(CH3)(O)))* + 12 H2(g)", "rev-vdW-DF2": 3.89, "r²SCAN+rVV10": 4.13, "optB88-vdW": 3.61, "RPBE": 7.5, "range": "3.89 eV, 81% of their mean size (0.52 eV without RPBE)", "signs": "agree"}, "desorption": {"about": "Whole, by detailed balance with an ideal gas, assuming that every collision sticks with no barrier, on 15 sites a nm². It may react sooner. The adsorbate's atoms vibrate harmonically on a rigid slab, with imaginary modes and those under 50 cm⁻¹ raised to that, which understates the entropy of what is loosely bound.", "°C": [200, 300, 400], "rev-vdW-DF2_zero_point_change_on_adsorbing_eV": -0.01, "free_energy_of_adsorption_at_10_Pa_eV": {"rev-vdW-DF2": [-0.24, 0.09, 0.41], "r²SCAN+rVV10": [-0.75, -0.42, -0.09], "optB88-vdW": [-0.34, -0.01, 0.31]}, "log10_rate_constant_per_s": {"rev-vdW-DF2": [1.2, 4.5, 6.8], "r²SCAN+rVV10": [-4.2, 0.1, 3.0], "optB88-vdW": [0.1, 3.6, 6.0], "range": [5.4, 4.4, 3.8]}, "unbound_at_this_structure_or_too_weakly_bound_for_a_rate_in": ["RPBE"]}, "in_rev-vdW-DF2": {"bonded": "O to 1 Pt; C to 1 Pt (×2)", "bonds_to_the_slab_Å": {"O6–Pt(s)": [2.17], "C7–Pt(s)": [2.12], "C9–Pt(s)": [2.13]}, "own_bonds_Å": {"C1–C5": 1.5, "C5–O6": 1.26, "C5–C7": 1.48, "C7–C9": 1.54, "C9–C10": 1.52, "C9–O14": 1.37, "O14–Si15": 1.69, "Si15–C16": 1.86, "Si15–C20": 1.87, "Si15–C24": 1.88}, "bader_charge_e": 0.06, "bader_charges_e": {"C1": 0.01, "C5": 0.85, "O6": -1.03, "C7": -0.06, "C9": 0.55, "C10": 0.01, "O14": -1.34, "Si15": 2.9, "C16": -0.74, "C20": -0.74, "C24": -0.7}, "work_function_eV": {"clean": 5.94, "with_it": 4.78}, "d_band_centre_of_the_bonded_atoms_when_clean_eV": -2.17, "largest_move_of_a_slab_atom_Å": 0.2, "wavenumbers_cm-1": "27 48 52 61 87 92 114 123 132 141 152 165 178 194 202 222 231 235 254 269 285 318 348 449 487 523 568 613 639 659 660 668 682 738 747 807 829 835 837 882 945 964 985 990 1013 1092 1145 1186 1233 1237 1243 1308 1334 1336 1373 1385 1390 1396 1398 1400 1410 1412 1414 1417 1513 2836 2888 2910 2936 2939 2949 2970 2977 2982 2992 3009 3013 3015 3018 3019 3058", "poses_and_their_eV_above_it_on_the_structures_mesh": [["O to 1 Pt; C to 1 Pt (×2)", 0.0], ["C to 1 Pt (×3); O to 1 Pt", 0.11], ["O to 1 Pt; C to 1 Pt (×2)", 0.22]], "structure_Å": "C1 0.00 0.00 3.71; H2 1.04 -0.30 3.89; H3 -0.05 1.07 3.45; H4 -0.60 -0.14 4.63; C5 -0.60 -0.80 2.60; O6 0.06 -1.76 2.14; C7 -1.97 -0.48 2.15; H8 -2.38 0.40 2.66; C9 -2.94 -1.67 2.25; C10 -4.27 -1.25 2.87; H11 -4.10 -1.07 3.95; H12 -5.04 -2.02 2.75; H13 -4.64 -0.32 2.42; O14 -2.37 -2.76 2.86; Si15 -2.82 -4.01 3.90; C16 -1.51 -5.30 3.62; H17 -0.50 -4.86 3.70; H18 -1.60 -5.74 2.61; H19 -1.59 -6.12 4.35; C20 -4.53 -4.68 3.55; H21 -5.35 -4.03 3.89; H22 -4.67 -4.86 2.46; H23 -4.65 -5.66 4.05; C24 -2.72 -3.32 5.65; H25 -2.89 -4.12 6.38; H26 -1.73 -2.89 5.84; H27 -3.48 -2.54 5.83; Pt(s) -0.28 -2.26 0.06; Pt(s) -1.74 0.18 0.15; Pt(s) -3.17 -2.19 0.20"}, "run_times": ["a search for a fragment's poses with the learned potential PET-MAD (127 atoms): 2,553 s on 16 vCPUs (Intel Xeon).", "relaxations with a learned potential, and not DFT (127 atoms): 35 s on one shared H100.", "rev-vdW-DF2 relaxation of a slab, 5 runs (100 to 127 atoms): 124 to 1,299 s each on 16 vCPUs (AMD EPYC, Intel Xeon).", "rev-vdW-DF2 single point on a slab, with a search for lower electronic states, 3 runs (100 to 127 atoms): 143 to 1,096 s each on 16 vCPUs (AMD EPYC, Intel Xeon).", "r²SCAN+rVV10 single point on a slab, with a search for lower electronic states, 2 runs (100 to 127 atoms): 306 to 458 s each on 16 vCPUs (AMD EPYC).", "optB88-vdW single point on a slab, with a search for lower electronic states, 2 runs (100 to 127 atoms): 60 to 166 s each on 16 vCPUs (AMD EPYC, Intel Xeon).", "RPBE single point on a slab, with a search for lower electronic states, 2 runs (100 to 127 atoms): 92 to 179 s each on 16 vCPUs (AMD EPYC, Intel Xeon).", "rev-vdW-DF2 force constants of an adsorbate by finite differences in the DFT code, 5 runs (127 atoms): 1,672 to 3,782 s each on 16 vCPUs (AMD EPYC, Intel Xeon)."]}